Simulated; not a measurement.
{"formula": "AgCd", "space_group": "Pm-3m", "property": "orbital make-up of the electronic states", "method": {"name": "r²SCAN, with Löwdin's projections of the states", "program": "our DFT code", "known_error": "In our tests on 61 crystals, our DFT code and VASP agreed within 0.05 eV on a centre and 1 point on a share nine times in ten, but another choice of orbitals often changes a share by 10 to 60% of itself, and typically moves a centre by 0.1 eV, or by 0.3 for an early metal's d and 0.7 for a metal's p."}, "notes": ["Our DFT code projects the states on free atoms' orbitals, made orthogonal by Löwdin's method, and our own script averages over energy, so counts and shares are approximate.", "A shell's centre is the mean energy of the middle 80% of its filled states, over all its element's atoms, and its marks are the means around their 10% and 90% points. Its count includes its share of the bonds, so a formally empty shell has one too.", "In our tests against measurement (in arXiv:1505.05245 and arXiv:2007.11150), r²SCAN put the d states of Zn and Cd 1.6 to 3.2 eV too high.", "Energies are from the Fermi level, and states are counted down to −12 eV, or −17 for Cd 4d. A shell may have gaps between its marks, so its centre is a mean and needn't be a level. Weight in a distant band can pull a mark far out, and the centre too.", "Densities of states are of both spins, and are converged to about 5%, except beside narrow peaks and in dips. Those at the Fermi level are averaged over about 0.1 eV, so beside a steep edge they take in its tail."], "caution": "Some of these results are doubtful; see the notes after them.", "structure": {"cell": {"a": 3.345}, "sites": [["Ag", "1a", 0, 0, 0], ["Cd", "1b", 0.5, 0.5, 0.5]], "relaxed_in": "r²SCAN", "starting_structure": "a measured one from the Crystallography Open Database"}, "values": {"filled_shells": {"Ag 4d": {"electrons_per_atom": 9.9, "centre_eV": -5.18, "lower_mark_eV": -6.0, "upper_mark_eV": -4.5}, "Cd 4d": {"electrons_per_atom": 10.0, "centre_eV": -9.44, "lower_mark_eV": -9.7, "upper_mark_eV": -8.9}}, "states_at_the_fermi_level_per_eV_per_atom": 0.25, "mean_states_per_eV_per_atom_in_ranges_from_the_fermi_level": {"−1.5 to 0 eV": 0.29, "−0.3 to 0 eV": 0.26, "0 to 0.3 eV": 0.24, "0 to 1.5 eV": 0.21}, "shares_at_the_fermi_level_percent": {"Ag 4d": 6, "Cd 4d": 1, "the rest": 94}, "states_at_the_fermi_level_per_eV_per_atom_of_its_element": {"Ag 4d": 0.028, "Cd 4d": 0.005}}, "ground_state": {"method": "r²SCAN", "program": "our DFT code", "energy_above_hull_meV_per_atom": 0, "magnetic_order": "none"}, "notes_on_the_results": {"notes": ["Within 1.5 eV of the Fermi level the density of states, per eV and atom and averaged over about 0.1 eV, is highest (0.31) at −1.30 eV. Within 1.5 eV of the Fermi level it is lowest (0.17) at +1.40 eV.", "The rest of the states lies in shells that aren't named, such as most elements' outer s, or in no orbital, as between the atoms. At the Fermi level it is so large that the named shells are a poor description. Most metals' empty p shells aren't projected on, so their neighbours' counts and shares take in part of that weight."]}, "run_times": {"this_property": ["Our DFT code, r²SCAN single point with density of states (2 atoms, 11×11×11 k-mesh, 20×20×20 k-mesh for the density of states): 5 s on 4 vCPUs (AMD EPYC)."]}}